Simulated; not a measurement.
{"formula": "TiSb", "space_group": "Cmcm", "property": "Mössbauer parameters", "of": {"nucleus": "121Sb"}, "method": {"name": "r²SCAN", "program": "dft", "known_error": "In our tests its isomer shifts missed 16 measured ones by 0.5 mm/s on average, and its quadrupole couplings missed 83 measured ones of various elements, three of them Sb's, by 10% in the median."}, "notes": ["The parameters are for atoms at rest. Velocities are for the γ ray of 37.13 keV. The coupling is eQVzz, for the ground level's tabulated quadrupole moment Q of −543 mb (Stone, IAEA, INDC(NDS)-0833, 2021). A site's number counts its element's sites in the structure's order.", "The hyperfine field rests on the calculated magnetic order, leaves out its orbital and dipolar parts, and isn't given as a value. At Sb in Pd₂MnSb it was 15% too large (Phys. Rev. C 13, OSTI 7362589).", "The isomer shift is against InSb, from the density at the nucleus by a straight line that is fitted to the measured shifts of 16 sites. In our tests that line put InSb itself at +0.47 mm/s, and not at zero. How well it ranks similar crystals hasn't been tested.", "Spin–orbit coupling is left out, which can move the gradients at and beside Sb. In our tests it moved some heavy elements' by next to nothing, and Bi's in Bi₂Se₃ by over half.", "The gradients are those of the magnetic state, whose order, uneven filling of the orbitals or slight distortion can give a site a gradient or an asymmetry that the structure's symmetry forbids."], "caution": "The crystal's structure or ground state is in some doubt; see the notes after the results.", "values": {"sites": {"Sb1": {"isomer_shift_mm_per_s": 1.4, "quadrupole_coupling_mm_per_s": -1.37, "Vzz_1e21_V_per_m2": 3.12, "asymmetry": 0.0, "Vzz_axis": "along c", "contact_hyperfine_field_T": null}, "Sb2": {"isomer_shift_mm_per_s": 0.49, "quadrupole_coupling_mm_per_s": 6.69, "Vzz_1e21_V_per_m2": -15.3, "asymmetry": 0.65, "Vzz_axis": "at 12° to its shortest bond (to Ti)", "contact_hyperfine_field_T": null}}, "mean_isomer_shift_mm_per_s": 0.8}, "structure": {"cell": {"a": 3.683, "b": 9.995, "c": 13.289}, "sites": [["Ti", "4c", 0, 0.1177, 0.25], ["Ti", "8f", 0, 0.431, 0.1091], ["Sb", "4c", 0, 0.8297, 0.25], ["Sb", "8f", 0, 0.1411, 0.0484]], "relaxed_in": "r²SCAN", "starting_structure": "a calculated one from the Alexandria database"}, "ground_state": {"method": "r²SCAN", "program": "dft", "energy_above_hull_meV_per_atom": 32, "magnetic_order": "antiferromagnetic"}, "notes_on_the_results": {"notes": ["At Sb1 the calculation gives a contact hyperfine field of size 4.6 T.", "At Sb2 the calculation gives a contact hyperfine field of size 1.4 T.", "By Löwdin's projections, Sb1's valence shell holds 1.59 s and 3.83 p electrons, of which the p orbital along the axis of Vzz holds 1.26 electrons, and the two across it 1.29 each on average; Sb2's valence shell holds 1.62 s and 3.62 p electrons, of which the p orbital along the axis of Vzz holds 1.30 electrons, and the two across it 1.16 each on average. These counts move charge from anions to cations, so they compare only between sites with like neighbours, and to about 0.03 electron. In our tests an imbalance of under 0.2 electron followed the gradient poorly. In a few test crystals an s electron was worth about −19 mm/s of shift, and a p electron +1.", "The remaining notes are on the crystal's structure and ground state.", "The crystal lies 32 meV per atom above another structure of this formula, a measured one (COD 1531830) in space group P6_3/mmc.", "DFT often gives a metal weak moments that the real one lacks, so this one's may not be real."]}, "run_times": {"this_property": ["r²SCAN single point with electric field gradients, 2 runs (12 atoms, spin-polarised): 2.0 min (450 k-points) and 4.8 min (864 k-points) on 16 vCPUs (Intel Xeon).", "r²SCAN single point (12 atoms, 384 k-points, spin-polarised): 1.8 min on 16 vCPUs (AMD EPYC).", "Together these used 2.3 vCPU-hours."]}}